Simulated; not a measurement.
{"formula": "CaV0.25Sc1.75O4", "space_group": "P2_1/c", "property": "random alloy", "of": {"alloy": "Ca(V1-xScx)2O4", "x": 0.875}, "method": {"name": "r²SCAN+U (U = 1 eV on V) on a special quasirandom cell of 56 atoms, at 0 K and without the entropy of mixing; the gap is HSE06's without spin–orbit coupling, from that cell's highest filled level to its lowest empty one", "program": "The DFT code, and icet 4.0 for the arrangement", "known_error": "In our tests on seven magnetic oxides of Ti or V, HSE06's gap was 0.9 to 2.2 eV wider than the measured one."}, "notes": ["The gap is that of one small arrangement, whose outermost levels may lie on a few atoms, so it can differ in a larger cell.", "In our tests two codes' mixing energies differed by up to 1.3 meV per atom, which here would be 0.04 eV in the interaction parameter.", "r²SCAN+U can choose the wrong magnetic order for an end member, or give one to a crystal that really has none.", "The cell holds only 2 V atoms, so it is a rough stand-in for a random alloy.", "The distances are means over each shared site's 6 nearest atoms.", "V could take 2 kinds of site, and which it prefers wasn't sought.", "The formation energy is relative to fcc Ca, hcp Sc (ferromagnetic in r²SCAN, unlike the real metal; the moments lower that metal by about 40 meV per Sc atom), V's fitted energy and O₂'s fitted energy."], "values": {"band_gap_eV": 3.01, "mixing_energy_meV_per_atom": 5.9, "interaction_parameter_eV_per_shared_site": 0.19, "formation_energy_eV_per_atom": -3.65, "net_spin_moment_μB_per_atom": null, "mean_sizes_of_spin_moments_in_atomic_spheres_μB": {"V": 1.53}, "density_g_per_cm3": 4.0, "volume_Å3_per_atom": 11.6, "volume_above_vegards_law_percent": 0.1, "mean_nearest_neighbour_distances_Å": {"V–O": 2.07, "Sc–O": 2.12}}, "structure": {"cell": {"a": 3.124, "b": 11.045, "c": 9.41, "beta": 90.12}, "sites": [["Ca", "4e", 0.2486, 0.153, 0.2444], [{"V": 0.125, "Sc": 0.875}, "4e", 0.2506, 0.1123, 0.5698], [{"V": 0.125, "Sc": 0.875}, "4e", 0.2507, 0.6066, 0.5803], ["O", "4e", 0.2464, 0.2164, 0.9782], ["O", "4e", 0.2493, 0.5752, 0.0803], ["O", "4e", 0.2522, 0.5242, 0.3773], ["O", "4e", 0.2537, 0.6709, 0.792]], "relaxed_in": "r²SCAN+U", "starting_structure": "one between the relaxed CaV2O4 and CaSc2O4, both begun in the structure of CaV2O4, which is a measured one from the Crystallography Open Database"}, "ground_state": {"method": "r²SCAN+U", "program": "dft", "energy_above_hull_meV_per_atom": 6}, "notes_on_the_results": {"notes": ["The cell's spins were started in the antiferromagnetic order that was found for CaV2O4, with its ions' orbitals filled as in the end members. No other start was tried, so a lower state may exist, and a real alloy's spins may be disordered. The mixing energy is taken from each end member's own lowest state, which for CaSc2O4 has no moments.", "The cell's net moment of 0.07 μB per atom doesn't count as a value, since it depends on how this one arrangement shares the atoms between the two directions of spin.", "The structure is the supercell's average, in CaV2O4's symmetry, and the atoms lie up to 0.08 Å from its sites. A learned potential took the relaxation's first steps, and DFT finished it."]}, "run_times": {"this_property": ["The learned potential PET-OMat, first guess at the structure, which DFT may not use (28 atoms): 9 s on 4 vCPUs (Intel Xeon).", "r²SCAN+U single point, 123 runs (spin-polarised): from 12 s (28 atoms, 32 k-points) to 2.2 min (28 atoms, 56 k-points, light settings) on 16 vCPUs (AMD EPYC), summing to 84 min.", "r²SCAN+U single point, 7 runs (28 atoms): from 11 s (56 k-points, light settings) to 5.2 min (128 k-points, spin-polarised) on 4 vCPUs, summing to 11 min.", "r²SCAN+U single point, 4 runs (spin-polarised): from 4 s (28 atoms, 40 k-points) to 5 s (56 atoms, 72 k-points) on one H100 GPU, summing to 19 s.", "r²SCAN+U search for the lowest filling of the orbitals, 4 runs (spin-polarised, light settings): from 99 s (56 atoms, 4 k-points) to 5.2 min (28 atoms, 10 k-points) on 4 vCPUs, summing to 14 min.", "r²SCAN+U relaxation, 15 runs (spin-polarised): from 25 s (28 atoms, 144 k-points, 2 steps) to 2.9 min (56 atoms, 45 k-points, 9 steps) on 16 vCPUs, summing to 23 min.", "r²SCAN+U relaxation, 2 runs (spin-polarised): 2.5 min (56 atoms, 16 k-points, 10 steps) and 3.4 min (28 atoms, 40 k-points, 9 steps) on 4 vCPUs.", "r²SCAN+U single point, 2 runs (28 atoms, 56 k-points, spin-polarised, light settings): 64 to 85 s each on 16 vCPUs (AMD EPYC).", "r²SCAN+U single point with band energies, 3 runs (56 atoms, 72 k-points, spin-polarised): from 70 s (bands at 19 k-points) to 2.2 min (bands at 69 k-points) on 16 vCPUs (AMD EPYC), summing to 5.0 min.", "The learned potential PET-MAD, first guess at the structure, which DFT may not use (56 atoms): 15 s on 4 vCPUs (AMD EPYC).", "r²SCAN single point, 4 runs: from 6 s (28 atoms, 120 k-points) to 30 s (56 atoms, 60 k-points) on 16 vCPUs, summing to 90 s.", "r²SCAN relaxation, 2 runs (56 atoms): 18 s (16 k-points, 7 steps) and 20 s (8 k-points, 5 steps) on 16 vCPUs.", "r²SCAN single point with band energies, 2 runs (28 atoms, 120 k-points): 6 s (bands at 4 k-points) and 20 s (bands at 74 k-points) on 16 vCPUs.", "The learned potential PET-OMat, relaxations of the shaken end members, with the choice of their supercell (56 atoms): 65 s on 4 vCPUs (AMD EPYC).", "icet and the learned potential PET-OMat, search for a special quasirandom structure, and its relaxation to start DFT from (56 atoms): 68 s on 4 vCPUs (AMD EPYC).", "r²SCAN+U relaxation (56 atoms, 18 k-points, spin-polarised, 5 steps): 2.8 min on 16 vCPUs (Intel Xeon).", "r²SCAN+U single point (56 atoms, 60 k-points, spin-polarised): 9.7 min on 16 vCPUs (Intel Xeon).", "r²SCAN+U single point with band energies, 3 runs (56 atoms, 60 k-points, spin-polarised): from 2.3 min (bands at 15 k-points) to 12 min (bands at 87 k-points) on 16 vCPUs, summing to 22 min.", "HSE06 single point with band energies (56 atoms, 12 k-points, bands at 1 k-point, spin-polarised): 4.0 min on 32 vCPUs (Intel Xeon).", "Together these used 44 vCPU-hours and 19 s of an H100.", "Its runs, timed or not, include those on its pure end members."]}}